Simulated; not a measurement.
{"property": "capture of carriers at a defect's level", "host": "β-Si₃N₄", "formula": "Si3N4", "space_group": "P6_3/m", "defect": "P on a site of Si next to P on a site of Si", "symbol": "P_Si–P_Si", "level": "(+1/0)", "method": "Every value is calculated by DFT, and not measured, in our plane-wave PAW DFT code. Each is under its method's name: the screened hybrid HSE06; DD-r²SCAN, which is r²SCAN with a share of 1/ε∞ = 0.248 of unscreened exact exchange; the middle-range hybrid HISS; or plain r²SCAN, whose gap is too narrow. The cell has 168 sites, on r²SCAN's lattice, with one mean-value k-point and smooth cutoffs centred on 480 eV (HSE06 and HISS) and 510 eV (DD-r²SCAN and r²SCAN). Each charge's start came from a search of many sites, shapes and spins in r²SCAN and HSE06, on an earlier build. HSE06 relaxed those starts. To find two states that a downhill path joins, one charge's structure is then given the other charge and relaxed. Each method relaxed both states at those spins, and followed each along the line through the minima, with closed shells kept unpolarised. Lower electronic states were searched for at both minima's structures, and not at the other points. The points take a looser SCF tolerance than the default, which moved a test's energy by under 0.2 meV. Where the carrier leaves its orbital on the defect, the difference of the two curves is extended as a straight line. Levels have Kumagai and Oba's correction (Phys. Rev. B 89, 195205), and count from that method's own band edges. The ions beyond the cell are added, as a second vibration that a point charge displaces, to the relaxation energies, Huang–Rhys factors, light, barriers and cross-sections. Cross-sections follow Alkauskas, Yan and Van de Walle (Phys. Rev. B 90, 075202), on each method's anharmonic curves. All take HSE06's electron–phonon coupling with the bands within 26 meV of the edge, uncorrected for the cell's charge, and a point charge's Sommerfeld factor at HSE06's harmonic mean mass. That analysis is by our own code. There is no spin–orbit coupling, dispersion term, vibrational entropy or narrowing of the gap by vibrations.", "lab_check": {"result": "This kind missed most of the marks that were set before it was compared with measurements. Only its levels passed. The figures are HSE06's, mostly for Si, Ge and GaN, and no gate oxide or silicon nitride was checked.", "levels": "Passed in HSE06 and DD-r²SCAN, and missed in the other two. 55 of 57 were found, and missed by 0.13 eV on average (10% of the gap), and by up to 0.67. DD-r²SCAN's missed by 0.13, HISS's by 0.18 and r²SCAN's by 0.28. Differences within a host missed by 0.14 eV, which is 90% of their mean size, though those over 0.2 eV had the right sign in 93% of pairs. The only three in oxides (Ga₂O₃ and ZnO) were all about 0.4 eV too shallow (34 to 71% of their depth). HSE06's gaps of GaN and AlN are 8% too narrow, and the other hybrids' 5 to 16% too wide. Oxides' gaps may be further off.", "relaxation_energies": "Missed. 20 were too large by 0.17 eV on average (53% of the measured mean), as an offset and not a factor, and the other hybrids' were larger still. In GaN about 0.07 eV of that comes from how the measured ones are defined. Changes within a host were good to 28%, and those over 0.1 eV had the right sign in 96% of pairs. Ten phonon energies were 37% too low, largely as they leave out the ions beyond the cell.", "light": "Missed. All 16 energies were too low, by 0.45 eV on average (17%; DD-r²SCAN's missed by 12% and HISS's by 11%) and by up to 1.3 in ZnO, though changes over 0.2 eV within a host all had the right sign. Ten widths in GaN were within 11% on average, but their order was unreliable.", "cross_sections": "Missed badly. 30 of 44 got a value. The 16 that release under three times their relaxation energy were off by a median factor of 10, and by up to 10⁵. The other 14 were off by a median factor of about 6,000, and by up to 10¹⁰ or more, nearly all too low, as were all 7 at attractive centres.", "barriers": "Missed. The cross-sections' own had a value for only 11, which missed by 0.02 eV on average, or as much as their size. Of the 16 classical barriers on the curves, 8 were under 0.1 eV, and the rest were 0.12 to 2.3 eV. So a high barrier or a small cross-section here doesn't show that the real capture is slow."}, "known_error": "A random sample, of 69 levels of 25 defects, was repeated in HSE06 in a cell about twice as large, at one k-point. In gaps over 2 eV the levels moved by 0.3% of the gap on average, the relaxation energies by 1.5% of their mean and the barriers by 5% of theirs. In narrower gaps those were 1.3%, 7% and 27%, the last mostly in a few cases. Cross-sections typically moved under twofold, but at worst by over 10⁵ (in Ge). By the later, fuller set of those repeats, about one in nine distances between the minima, and one in seven Huang–Rhys factors, moved by 10% or more. Searching 26 crossings in all coordinates changed their barriers by about 20% of their mean, and lowered 5 by over 0.1 eV. In a small cell, VASP's HSE06 repeated 172 sums of the two relaxation energies to 0.3% of their mean in the wider gaps, and to 0.5% in the narrower. In one more it ended in another electronic state, and was 55% higher. A barrier that rests on an extended curve is rough. Searching 61 defects again, with three times the random moves, found a lower state at 7 of their 183 stable charges (4%).", "definitions": "Q is the mass-weighted distance along the straight line from the higher charge's minimum (x = 0) to the lower's (x = 1). A charge's relaxation energy is its energy at the other's structure above its own minimum. Its phonon energy is from the cell's curvature along Q about that minimum, and its Huang–Rhys factor counts the phonons in its relaxation. A barrier on the curves is the least classical energy at which the two states meet, with the carrier at its band's edge. Tunnelling or a crossing off the line can make a real activation energy far lower, and a repulsive centre's field adds to it. Marcus's is (released − λ)²/4λ, for the mean relaxation energy λ, where the two are within twofold. A capture is inverted if it releases more than the final charge's relaxation energy. Light's energies are vertical ones, between the level and that band's edge. They're given where they lie in the gap and both charges keep the carrier on the defect, and don't show that it glows. A width is at half height, for a Gaussian. It takes one vibration along the line for all those in the cell, and so is narrower than they would give wherever soft and stiff ones both take part. A cross-section is for direct capture by many phonons alone, into one final structure, and is the coefficient over √(3kT/m), with the density-of-states mass. It leaves out capture through excited or hydrogen-like states, other vibrations, Auger capture and light, so a real one can be far larger. The carrier is taken to be in its band, though many oxides trap holes by themselves. A host's atom between the sites, with an empty site beside it, has sometimes just swung aside by about 1 Å, with its bonds whole. A small v is a vacancy.", "notes_with_values_in_HSE06_unless_they_name_another_method": ["Some of these results are doubtful; see the notes after them."], "band_gap_eV": {"HSE06": 5.77, "DD-r²SCAN": 6.95, "HISS": 6.62, "r²SCAN": 4.99}, "level_above_valence_band_eV": {"HSE06": 1.7, "DD-r²SCAN": 2.36, "HISS": 2.28, "r²SCAN": 1.13}, "distance_between_the_minima_u½Å": {"HSE06": 2.18, "DD-r²SCAN": 2.16, "HISS": 2.18, "r²SCAN": 2.15}, "longest_move_of_an_atom_Å": {"HSE06": 0.36, "DD-r²SCAN": 0.36, "HISS": 0.36, "r²SCAN": 0.35}, "part_of_each_relaxation_energy_from_ions_beyond_the_cell_eV": 0.21, "states": [{"charge": 1, "net_spin_μB": 1, "structure_in_HSE06": "One P lies between the sites, with 3 N at 1.64 to 1.66 Å. One P lies on a 4-fold site of Si, with 4 N at 1.55 to 1.69 Å. Those two atoms are 3.95 Å apart.", "relaxation_energy_eV": {"HSE06": 1.24, "DD-r²SCAN": 1.33, "HISS": 1.38, "r²SCAN": 1.15}, "phonon_energy_meV": {"HSE06": 42, "DD-r²SCAN": 44, "HISS": 44, "r²SCAN": 42}, "Huang_Rhys_factor": {"HSE06": 26.0, "DD-r²SCAN": 27.0, "HISS": 28.0, "r²SCAN": 24.0}}, {"charge": 0, "net_spin_μB": 0, "structure_in_HSE06": "One P lies between the sites, with 3 N at 1.72 to 1.77 Å. One P lies on a 4-fold site of Si, with 4 N at 1.54 to 1.69 Å. A 4-fold site of Si is empty, 1.41 Å from the P and 2.97 Å from the P. Those two atoms are 4.31 Å apart.", "relaxation_energy_eV": {"HSE06": 1.54, "DD-r²SCAN": 1.61, "HISS": 1.65, "r²SCAN": 1.5}, "phonon_energy_meV": {"HSE06": 50, "DD-r²SCAN": 51, "HISS": 52, "r²SCAN": 49}, "Huang_Rhys_factor": {"HSE06": 28.0, "DD-r²SCAN": 29.0, "HISS": 30.0, "r²SCAN": 28.0}}], "electron_capture": {"reaction": "P_Si–P_Si(+1) + e⁻ → P_Si–P_Si(0)", "centre": "attractive", "energy_released_eV": {"HSE06": 4.07, "DD-r²SCAN": 4.6, "HISS": 4.34, "r²SCAN": 3.86}, "barrier_rests_on_an_extended_curve_in": "HSE06, DD-r²SCAN, HISS and r²SCAN", "Marcus's_barrier_eV": {"HSE06": 1.29, "DD-r²SCAN": 1.66, "HISS": 1.32, "r²SCAN": 1.21}, "emitted_light_eV": {"HSE06": 2.53, "DD-r²SCAN": 2.98, "HISS": 2.69, "r²SCAN": 2.36}, "its_width_at_0_K_eV": {"HSE06": 0.72, "DD-r²SCAN": 0.74, "HISS": 0.74, "r²SCAN": 0.71}, "absorbed_light_that_frees_the_carrier_eV": {"HSE06": 5.31, "DD-r²SCAN": 5.92, "HISS": 5.72}, "doubts_on_the_cross_section": "With the coupling at P_Si–P_Si(+1) instead, HSE06 gives 2.1e-22 cm². An attractive centre often captures much faster through its hydrogen-like states.", "direct_multiphonon_cross_section_at_300_K_cm²": {"HSE06": 2.5e-21, "DD-r²SCAN": 5.5e-24, "HISS": 4.4e-22, "r²SCAN": 2.2e-20}, "its_range_among_the_hybrids_in_decades": 2.7, "in_HSE06": {"coupling_eV_per_u½Å": 0.081, "coupling_taken_at": "P_Si–P_Si(0)", "Sommerfeld_factor_at_300_K": 14.0, "coefficient_at_300_K_cm³_per_s": 3.5e-14, "cross_section_cm²": {"150 K": 3.6e-22, "450 K": 2.7e-20}, "its_activation_energy_near_300_K_eV": 0.13}}, "hole_capture": {"reaction": "P_Si–P_Si(0) + h⁺ → P_Si–P_Si(+1)", "centre": "neutral", "energy_released_eV": {"HSE06": 1.7, "DD-r²SCAN": 2.36, "HISS": 2.28, "r²SCAN": 1.13}, "barrier_rests_on_an_extended_curve_in": "DD-r²SCAN and HISS", "barrier_on_the_curves_eV": {"HSE06": 0.06, "r²SCAN": 0.0}, "Marcus's_barrier_eV": {"HSE06": 0.02, "DD-r²SCAN": 0.13, "HISS": 0.1, "r²SCAN": 0.01}, "emitted_light_eV": {"HSE06": 0.46, "DD-r²SCAN": 1.03, "HISS": 0.91}, "its_width_at_0_K_eV": {"DD-r²SCAN": 0.62, "HISS": 0.64}, "absorbed_light_that_frees_the_carrier_eV": {"HSE06": 3.24, "DD-r²SCAN": 3.97, "HISS": 3.93, "r²SCAN": 2.63}, "direct_multiphonon_cross_section_at_300_K_cm²": {"HSE06": 1.9e-16, "DD-r²SCAN": 3.5e-18, "HISS": 1.2e-17, "r²SCAN": 6.3e-16}, "its_range_among_the_hybrids_in_decades": 1.7, "in_HSE06": {"coupling_eV_per_u½Å": 0.0078, "coupling_taken_at": "P_Si–P_Si(+1)", "Sommerfeld_factor_at_300_K": 1.0, "coefficient_at_300_K_cm³_per_s": 2.2e-09, "cross_section_cm²": {"150 K": 2.3e-16, "450 K": 1.8e-16}, "its_activation_energy_near_300_K_eV": 0.0}}, "agreement_between_methods": {"the_level_lies": {"in the gap's lower half": "HSE06, DD-r²SCAN, HISS and r²SCAN"}, "the_lower_barrier_on_the_curves_is": {"the hole's": "HSE06, DD-r²SCAN, HISS and r²SCAN"}, "the_electron's_capture_is": {"inverted": "HSE06, DD-r²SCAN, HISS and r²SCAN"}, "the_hole's_capture_is": {"inverted": "HSE06, DD-r²SCAN and HISS", "not inverted": "r²SCAN"}, "range_of_λ_among_the_hybrids_as_percent_of_its_mean": 9}, "atoms_in_HSE06": {"orbital_that_takes_the_carrier": "By Löwdin's projections at x = 0.5 and one k-point, which can make like atoms differ, it has 53% on P1 (mostly p), 12% on N2 (mostly p), 9% on N4 (mostly p) and 9% on N3 (mostly p), and 1% on the half of the atoms that is furthest from the defect.", "bonds_and_near_distances_that_change_most_Å_from_+1_to_0": ["N4–P1 1.658 → 1.766", "N3–P1 1.657 → 1.766", "N2–P1 1.639 → 1.719", "Si2–N4 1.782 → 1.744", "Si1–N3 1.782 → 1.744", "N4–Si3 1.780 → 1.745"], "columns": "atom | place at x = 0, in Å from the defect's middle | move to x = 1, in Å | moments at x = 0 and 1, in μB | Bader charges likewise", "nearest_atoms": ["P1 | 1.21 1.13 0.00 | 0.27 0.23 0.00 | 0.49 0.00 | 2.73 2.06", "P2 | -1.51 -1.74 0.00 | -0.01 -0.01 0.00 | 0.00 0.00 | 3.58 3.58", "N1 | -1.39 -0.20 0.00 | -0.03 -0.01 0.00 | 0.00 0.00 | -2.22 -2.22", "N2 | 0.12 2.35 0.00 | -0.04 0.01 0.00 | 0.12 0.00 | -2.27 -2.30", "N3 | 1.23 0.26 -1.41 | 0.04 0.04 0.01 | 0.09 0.00 | -2.27 -2.27", "N4 | 1.23 0.26 1.41 | 0.04 0.04 -0.01 | 0.09 0.00 | -2.27 -2.27", "N5 | -2.27 -2.32 -1.39 | 0.00 -0.01 0.00 | 0.00 0.00 | -2.31 -2.32", "N6 | 0.01 -2.48 0.00 | -0.01 -0.01 0.00 | 0.00 0.00 | -2.31 -2.32", "N7 | -2.27 -2.32 1.39 | 0.00 -0.01 0.01 | 0.00 0.00 | -2.31 -2.32", "N8 | 3.56 -0.09 0.00 | 0.04 -0.07 0.00 | 0.05 0.00 | -2.36 -2.37", "Si1 | 2.79 -0.60 -1.47 | -0.03 0.01 0.01 | 0.02 0.00 | 3.19 3.18", "Si2 | 2.79 -0.59 1.47 | -0.03 0.01 -0.01 | 0.02 0.00 | 3.19 3.18", "Si3 | 0.29 0.63 2.87 | 0.03 0.00 -0.06 | 0.01 0.00 | 3.19 3.18"]}, "curves_in_HSE06": {"columns": "x | Q in u½Å | the cell's energy in eV above its own minimum, of P_Si–P_Si(+1) | of P_Si–P_Si(0). Brackets mark a point that the curve leaves out, as one charge's electrons are changing their state there or before it, and a dash one that wasn't obtained.", "points": ["-2.11 | -4.59 | 2.273 | –", "-1.33 | -2.88 | 1.305 | (4.969)", "-0.81 | -1.76 | 0.564 | 3.672", "-0.37 | -0.80 | 0.129 | 2.358", "0.00 | 0.00 | 0.000 | 1.335", "0.25 | 0.54 | 0.064 | 0.771", "0.50 | 1.09 | 0.258 | 0.349", "0.75 | 1.63 | 0.583 | 0.088", "1.00 | 2.18 | 1.032 | 0.000", "1.32 | 2.86 | 1.744 | 0.139", "1.66 | 3.61 | (2.415) | 0.591", "2.02 | 4.40 | – | 1.381", "2.43 | 5.28 | – | 2.568"]}, "host_crystal": {"primitive_cell_Å": ["0.0000 0.0000 -2.9061", "3.8027 -6.5865 0.0000", "-7.6055 0.0000 0.0000"], "supercell_matrix": [[0, 2, 1], [0, 1, -1], [-4, -1, 0]], "nearest_image_Å": 13.2, "means_over_directions_in_r²SCAN": {"optical_permittivity": 4.02, "static_permittivity": 7.75, "mean_longitudinal_optical_phonon_meV": 130}, "masses_of_one_band_and_valley_in_HSE06": {"electron": {"density_of_states": 0.71, "harmonic_mean": 0.47}, "hole": {"density_of_states": 1.0, "harmonic_mean": 0.96}}}, "notes_on_the_results": {"notes_with_values_in_HSE06_unless_they_name_another_method": ["This P_Si–P_Si(+1) lies 0.55 eV above the lowest that was found at that charge, and so is metastable. The level between the two charges' lowest states is at 2.25 eV from the valence band's edge.", "In P_Si–P_Si(+1), P has left its site.", "P_Si–P_Si(+1) is never the lowest charge (a negative U), by at least 0.64 eV: +2 and 0 are equal at 2.89 eV from the valence band's edge.", "In P_Si–P_Si(0), P has left its site."]}, "run_times": ["HSE06 relaxation and search for lower electronic states in our DFT code, 4 runs (168 atoms): 22 to 26 s each on one H100.", "HSE06 in our DFT code: both charges' relaxations, the points of both curves, and the searches for lower electronic states (168 atoms): 157 s on one H100.", "HSE06 relaxation of the perfect supercell, and band edges in the primitive cell, in our DFT code (168 atoms): 27 s on one H200.", "HSE06 electron–phonon couplings with the band edges in our DFT code (168 atoms): 100 s on one H100.", "DD-r²SCAN in our DFT code: both charges' relaxations, the points of both curves, and the searches for lower electronic states (168 atoms): 172 s on one H100.", "DD-r²SCAN relaxation of the perfect supercell, and band edges in the primitive cell, in our DFT code (168 atoms): 17 s on one H200.", "HISS in our DFT code: both charges' relaxations, the points of both curves, and the searches for lower electronic states (168 atoms): 279 s on one H100.", "HISS relaxation of the perfect supercell, and band edges in the primitive cell, in our DFT code (168 atoms): 37 s on one H200.", "r²SCAN in our DFT code: both charges' relaxations, the points of both curves, and the searches for lower electronic states (168 atoms): 543 s on 32 vCPUs (AMD EPYC 9755).", "r²SCAN relaxation of the perfect supercell, and band edges in the primitive cell, in our DFT code (168 atoms): 12 s on 32 vCPUs (AMD EPYC)."]}